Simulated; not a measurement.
{"series": "Loss of X from WClX5 as a radical, in the gas", "what_changes": "the ligand X", "about": "These values are gathered from the members' own records, and the series may have further members that aren't given here. A pair of members is compared in the methods that have both. The methods disagree on it if two put it in opposite orders, each by more than any stated margin, and it's otherwise too close to tell if one is within that margin. Signs are counted likewise. A percentage is null where the mean size is within the margin. Agreement between methods doesn't show that they're right.", "quantities": [{"quantity": "the reaction's enthalpy at 298 K, in kJ/mol", "methods_and_checks": ["Single points, in Gaussian bases, on PBE0-D3(BJ) structures, with shared vibrational and spin–orbit terms. CCSD(T) is in a triple-zeta basis, with MP2's correction to quadruple zeta. A member may never have been made. The check that follows covers only the members that are marked as within it. On 30 measured transition metals' bond enthalpies (nearly all to F, Cl or methyl, and none of them to Zr or Hf), ωB97M-V is off by a mean of 18 kJ/mol (4.8%), and passes the marks that were set beforehand."], "members": [{"member": "WF5Cl (X = F)", "note": "It's within the check.", "ωB97M-V": 437.1, "PBE0-D3(BJ)": 442.9, "r²SCAN-D4": 486.6, "ωB97M(2)": 450.4, "CCSD(T)": 449.8}, {"member": "WCl(NH2)5 (X = NH2, amido)", "ωB97M-V": 182.4, "PBE0-D3(BJ)": 193.5, "r²SCAN-D4": 206.3, "ωB97M(2)": 207.9, "CCSD(T)": 202.3}, {"member": "WCl(NMe2)5 (X = NMe2, dimethylamido)", "ωB97M-V": 168.6, "PBE0-D3(BJ)": 173.3, "r²SCAN-D4": 197.0, "ωB97M(2)": 214.2}, {"member": "WCl(OH)5 (X = OH, hydroxo)", "ωB97M-V": 295.9, "PBE0-D3(BJ)": 302.4, "r²SCAN-D4": 330.1, "ωB97M(2)": 313.7, "CCSD(T)": 310.7}, {"member": "WCl(OiPr)5 (X = OiPr, isopropoxo)", "ωB97M-V": 307.8, "PBE0-D3(BJ)": 312.0, "r²SCAN-D4": 333.7, "ωB97M(2)": 333.0}], "agreement": {"margin": 4.0, "all methods": {"on_each_member's_sign": {"agree": 5, "disagree": 0}, "on_each_pair's_order": {"agree": 8, "disagree": 1, "too_close_to_tell": 1}}, "PBE0-D3(BJ) against ωB97M-V": {"on_each_member's_sign": {"agree": 5, "disagree": 0}, "on_each_pair's_order": {"agree": 10, "disagree": 0}, "mean_difference": 6.46, "mean_absolute_difference_as_percent_of_the_mean_size": 2.3, "mean_absolute_difference_in_changes_between_members_as_percent_of_their_mean_size": 2.4}, "r²SCAN-D4 against ωB97M-V": {"on_each_member's_sign": {"agree": 5, "disagree": 0}, "on_each_pair's_order": {"agree": 9, "disagree": 0, "too_close_to_tell": 1}, "mean_difference": 32.4, "mean_absolute_difference_as_percent_of_the_mean_size": 11.6, "mean_absolute_difference_in_changes_between_members_as_percent_of_their_mean_size": 9.0}, "ωB97M(2) against ωB97M-V": {"on_each_member's_sign": {"agree": 5, "disagree": 0}, "on_each_pair's_order": {"agree": 9, "disagree": 1}, "mean_difference": 25.5, "mean_absolute_difference_as_percent_of_the_mean_size": 9.2, "mean_absolute_difference_in_changes_between_members_as_percent_of_their_mean_size": 10.9}, "CCSD(T) against ωB97M-V": {"on_each_member's_sign": {"agree": 3, "disagree": 0}, "on_each_pair's_order": {"agree": 3, "disagree": 0}, "mean_difference": 15.8, "mean_absolute_difference_as_percent_of_the_mean_size": 5.2, "mean_absolute_difference_in_changes_between_members_as_percent_of_their_mean_size": 2.8}}}, {"quantity": "the length of the bond that breaks, in Å", "methods_and_checks": ["Relaxed in PBE0-D3(BJ), in the DFT code. On 33 measured gas-phase bond lengths, PBE0-D3(BJ) is off by a mean of 0.009 Å (0.5%), and passes the marks that were set beforehand."], "members": [{"member": "WF5Cl (X = F)", "PBE0-D3(BJ)": 1.839}, {"member": "WCl(NH2)5 (X = NH2, amido)", "PBE0-D3(BJ)": 1.986}, {"member": "WCl(NMe2)5 (X = NMe2, dimethylamido)", "PBE0-D3(BJ)": 2.006}, {"member": "WCl(OH)5 (X = OH, hydroxo)", "PBE0-D3(BJ)": 1.928}, {"member": "WCl(OiPr)5 (X = OiPr, isopropoxo)", "PBE0-D3(BJ)": 1.89}]}]}